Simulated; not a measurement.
{"material": "amorphous Si₄₉C₄₀N₁₁ at 2.613 g/cm³", "nominal_atomic_percent": {"C": 40.0, "N": 11.0, "Si": 49.0}, "how_its_cells_were_made": "Learned potentials (NEPs) cooled 6 melts of about 100 atoms (starting temperature 3500 to 4500 K) at 8.9 to 120 K/ps, at the stated density. Of several coolings of each, the amorphous one of lowest energy was annealed by the learned potential PET-MAD. The amorphous ones were 6 from the NEP fitted to PBEsol. VASP, in r²SCAN+rVV10 without spin, then relaxed each glass's atoms at 0 K. Springs hindered gas molecules from forming while it was hot. The density is an input. So fast a quench leaves far more dangling bonds than a real film has, and the composition may really crystallise or unmix.", "cell": "Number 1 of 6. One cell's values scatter about the glass's.", "atoms_in_the_cell": {"C": 39, "N": 10, "Si": 48}, "structure": {"method": "A learned potential's quench, last relaxed in r²SCAN+rVV10 by our DFT code.", "cubic_cell_side_angstrom": 10.753, "positions_angstrom": {"C": [[4.56, 9.71, 5.6], [9.66, 8.47, 0.06], [9.82, 5.82, 0.57], [3.74, 3.15, 5.62], [5.98, 8.86, 2.96], [7.24, 6.85, 1.19], [1.09, 0.85, 3.27], [9.51, 7.58, 6.13], [2.51, 0.5, 6.28], [5.76, 5.87, 3.82], [5.35, 3.47, 1.8], [4.17, 9.65, 8.59], [6.84, 2.94, 4.71], [7.12, 1.05, 2.06], [4.12, 7.0, 6.61], [1.95, 10.36, 3.15], [10.41, 10.64, 5.7], [5.18, 1.64, 7.12], [2.21, 4.76, 10.53], [6.72, 0.8, 9.64], [5.71, 3.61, 9.14], [2.78, 2.1, 1.32], [0.86, 9.18, 8.25], [3.41, 7.78, 3.66], [2.88, 4.83, 2.99], [3.67, 1.07, 1.27], [4.23, 6.88, 1.19], [4.02, 4.42, 6.14], [4.87, 0.93, 3.91], [5.16, 6.39, 9.36], [6.3, 8.85, 10.57], [10.57, 3.38, 9.57], [8.28, 5.77, 8.83], [0.32, 3.77, 2.06], [1.16, 5.5, 7.29], [0.54, 7.19, 3.05], [7.73, 10.41, 4.4], [6.74, 5.36, 6.7], [9.31, 4.53, 6.62]], "N": [[0.76, 2.76, 5.75], [8.12, 4.37, 2.58], [9.44, 2.24, 3.95], [10.56, 5.05, 4.33], [2.82, 7.46, 9.31], [1.8, 8.6, 5.54], [1.77, 9.79, 0.02], [7.95, 2.76, 7.71], [8.71, 7.26, 3.25], [2.57, 2.9, 8.09]], "Si": [[3.54, 8.24, 5.42], [0.1, 9.87, 10.05], [7.43, 9.98, 2.45], [0.17, 4.38, 5.97], [10.2, 1.58, 10.57], [1.14, 9.94, 6.51], [1.53, 4.02, 8.91], [9.57, 6.81, 9.74], [5.84, 10.04, 4.37], [2.88, 5.68, 6.79], [4.17, 0.0, 7.06], [9.12, 3.95, 8.4], [0.19, 7.35, 7.75], [2.25, 2.28, 6.44], [7.85, 1.51, 3.83], [1.15, 5.24, 3.04], [5.69, 10.14, 9.62], [7.69, 1.55, 0.29], [0.95, 1.98, 1.77], [8.06, 5.22, 0.99], [0.34, 4.51, 0.37], [4.3, 3.16, 7.96], [9.08, 9.56, 5.46], [9.63, 3.78, 3.18], [9.96, 6.85, 4.37], [6.47, 4.18, 3.25], [4.29, 8.51, 2.16], [7.68, 3.73, 6.25], [3.43, 3.81, 1.6], [2.43, 9.12, 9.31], [8.43, 6.15, 6.95], [5.31, 5.75, 5.69], [6.42, 5.32, 8.58], [4.04, 6.19, 2.96], [4.29, 7.67, 8.35], [5.27, 1.57, 2.16], [6.45, 3.59, 0.19], [0.05, 1.4, 4.71], [5.25, 2.13, 5.25], [7.88, 8.63, 0.62], [9.92, 7.31, 1.76], [6.92, 7.2, 2.99], [3.38, 6.24, 10.4], [3.29, 0.09, 4.53], [5.75, 7.18, 0.17], [2.81, 10.17, 1.42], [1.7, 8.49, 3.74], [6.54, 2.04, 8.4]]}}, "density": {"method": "It's an input.", "g_per_cm3": 2.61}, "pressure": {"method": "The static pressure at that density, in r²SCAN+rVV10 by our DFT code.", "known_error": "It was within 1.5 GPa of VASP's in 19 films. It depends on the quench, and isn't a prediction of a deposited film's stress.", "gpa": -5.6}, "thermal_conductivity": {"method": "Calculated by the harmonic theory of Allen and Feldman, in r²SCAN+rVV10 without spin, by our plane-wave PAW DFT code. That relaxed the cell's atoms again at its volume, to 0.003 eV/Å, and found its force constants by perturbation theory, at 500 eV and the k-point (¼, ¼, ¼). They were interpolated to 4×4×4 wavevectors. The long-ranged forces of the Born charges are left out in this cell, where the filled and empty levels at that k-point, which may be a defect's, lie within 0.5 eV, and the levels there are smeared by 0.05 eV. A mode's diffusivity sums its couplings to the others by the heat flux, and we gave that sum's delta function a Gaussian's standard deviation of 1.7 meV, which is four spacings of the lower half of the modes. The modes have Bose–Einstein statistics, and the structure is frozen at every temperature. Anharmonicity, the long free paths of sound waves, any electrons' heat and a film's interfaces are left out.", "known_error": "It failed its check, and can read far too low. For 17 films of silicon nitride, silicon and carbon at room temperature, it gave a median 0.7 of the measured value, and 0.4 to 1.0 for eight in ten. It told them apart no better than one constant does. Hydrogenated silicon came out at a third of the measured value, and a bulk diamond-like carbon at under a tenth. Three carbon films read 0.8 to 1.5 at room temperature, and 0.4 to 0.9 at 100 K.", "cautions": ["Some of these results are doubtful; see the notes after them."], "at_300_k_w_per_m_k": 1.18, "along_x_y_and_z_at_300_k_w_per_m_k": [1.31, 1.16, 1.07], "by_temperature_w_per_m_k": {"100 K": 0.467, "150 K": 0.744, "200 K": 0.943, "250 K": 1.08, "300 K": 1.18, "400 K": 1.3, "500 K": 1.36, "600 K": 1.4}, "notes_on_the_results": {"cautions": ["In this cell, halving or doubling the Gaussian changes the value at 100 K by 19%."]}}, "run_times": ["r²SCAN+rVV10 relaxation, perturbation theory and Allen–Feldman sums in our DFT code (97 atoms): 506 s on 16 vCPUs (AMD EPYC)."]}